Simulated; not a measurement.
{"formula": "CoRu3Ga4", "space_group": "P4/mmm", "property": "Mössbauer parameters", "of": {"nucleus": "99Ru"}, "method": {"name": "r²SCAN", "program": "dft", "known_error": "In our tests its isomer shifts missed 11 measured ones by 0.06 mm/s on average, of a range of 1.9."}, "notes": ["The parameters are for atoms at rest. Velocities are for the γ ray of 89.4 keV. The coupling is eQVzz, for the excited level's tabulated quadrupole moment Q of +231 mb (Stone, IAEA, INDC(NDS)-0833, 2021). A site's number counts its element's sites in the structure's order.", "The hyperfine field rests on the calculated magnetic order, leaves out its orbital and dipolar parts, which can be as large, and isn't given as a value. In our tests on two oxides, with parallel spins, it was 0.9 and 2.9 times the measured one.", "The isomer shift is against Ru metal, from the density at the nucleus by a straight line that is fitted to the measured shifts of 11 sites. Four of those are complex ions, which we calculated in salts of our own choice. We haven't compared this nucleus's calculated couplings with measured ones.", "The gradients are those of the magnetic state, whose order, uneven filling of the orbitals or slight distortion can give a site a gradient or an asymmetry that the structure's symmetry forbids.", "The remaining notes are on the crystal's structure and ground state.", "r²SCAN puts the magnetic metals Cr, Fe and Co too low in energy beside many of their compounds, so one that has been made can seem unstable, most of all where that element is among its competing phases.", "r²SCAN can give a metal moments that are too large, or that the real one lacks, and can choose the wrong order."], "caution": "The crystal's structure or ground state is in some doubt; see the notes after the results.", "values": {"sites": {"Ru1": {"isomer_shift_mm_per_s": -0.58, "quadrupole_coupling_mm_per_s": -0.03, "contact_hyperfine_field_T": null}, "Ru2": {"isomer_shift_mm_per_s": -0.57, "quadrupole_coupling_mm_per_s": -0.05, "Vzz_1e21_V_per_m2": -0.63, "asymmetry": 0.59, "Vzz_axis": "at right angles to c", "contact_hyperfine_field_T": null}}, "mean_isomer_shift_mm_per_s": -0.58}, "structure": {"cell": {"a": 2.976, "c": 11.815}, "sites": [["Co", "1a", 0, 0, 0], ["Ru", "1b", 0, 0, 0.5], ["Ru", "2g", 0, 0, 0.2427], ["Ga", "2h", 0.5, 0.5, 0.1177], ["Ga", "2h", 0.5, 0.5, 0.372]], "relaxed_in": "r²SCAN", "starting_structure": "a calculated one from the Alexandria database"}, "ground_state": {"method": "r²SCAN", "program": "dft", "energy_above_hull_meV_per_atom": 43, "magnetic_order": "antiferromagnetic"}, "notes_on_the_results": {"notes": ["At Ru1, a coarser mesh of k-points changes the quadrupole coupling by 0.01 mm/s.", "So its gradient, in 10²¹ V/m², isn't given as a value: Vzz = −0.41 at right angles to c and η = 0.88.", "At Ru1 the calculation gives a contact hyperfine field of size 0.6 T.", "At Ru2, a coarser mesh of k-points changes the quadrupole coupling by 0.01 mm/s.", "At Ru2 the calculation gives a contact hyperfine field of size 3.4 T.", "By Löwdin's projections, Ru1's d orbitals hold 7.53 electrons, and dxy + dx²−y² − (dxz + dyz)/2 − dz² is +0.03, with z along the axis of Vzz; Ru2's d orbitals hold 7.55 electrons, and dxy + dx²−y² − (dxz + dyz)/2 − dz² is +0.02, with z along the axis of Vzz. These counts move charge from anions to cations, so they compare only between sites with like neighbours, and to about 0.03 electron. A positive imbalance makes Vzz more positive, but uneven p orbitals, which aren't counted, often outweigh it.", "The remaining notes are on the crystal's structure and ground state.", "In its magnetic order, a distortion strains the crystal by up to 0.5%, which is averaged out in the structure that is given."]}, "run_times": {"this_property": ["r²SCAN single point with electric field gradients, 2 runs (16 atoms, spin-polarised): 76 s (396 k-points) and 2.6 min (896 k-points) on 16 vCPUs (AMD EPYC).", "r²SCAN single point (16 atoms, 432 k-points, spin-polarised): 2.1 min on 16 vCPUs (AMD EPYC).", "Together these used 96 vCPU-minutes."]}}